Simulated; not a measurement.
{"formula": "Ba3CoSb2O9", "space_group": "P6_3/mmc", "property": "lattice thermal conductivity", "of": {"temperature_K": 600}, "method": {"name": "the phonons' Boltzmann equation with three-phonon, four-phonon and isotope scattering but none by spins, and wave-like tunnelling between branches, on forces from r²SCAN+U", "program": "The DFT code, phono3py 4.13 and FourPhonon 1.3, with our own scripts for the force constants", "known_error": "In our test of r²SCAN near 300 K on 7 crystals with such strongly damped phonons, it was typically a factor of 1.4 from the measured value, and mostly too low. None of those was a metal or a magnet, or held hydrogen."}, "notes": ["The conductivity is a mean over directions, for the perfect lattice as it is at 0 K, whether or not that survives to this temperature.", "The force constants were fitted to the forces in 22 randomly displaced supercells, with Born charges found by perturbation theory with PBEsol+U, on the crystal as relaxed in that, with a U of 3.32 eV on Co.", "The strongest bonds set the cubic forces' share, which says little of a loosely held atom.", "The carriers' medians are weighted by the heat that each mode carries, and that of the free path needn't be the product of the other two. These medians follow whichever modes still carry the heat, so more scattering can raise them.", "Branches are counted from the lowest at each wavevector.", "The phonons' mesh has 147 wavevectors, and a listed mode's share of the heat is that of all its equivalent wavevectors together. The modes nearest Γ also stand for the longer waves that the mesh misses, so their shares, and those of the lowest frequencies, depend on the mesh. The four-phonon rates are sampled at random, so the lifetime and share of a mode that is scattered mostly that way can be far off.", "Tunnelling between branches is in the conductivity, and is left out of the shares of the heat and of the medians.", "An element's sites are numbered in the order in which the structure lists them.", "The heat capacity and the diffusivity too are the vibrations' alone.", "Wavevectors q are in the reciprocal axes of the conventional cell.", "The values leave out spin–orbit coupling.", "The remaining notes are on the crystal's structure and ground state.", "In our tests on oxides, the gap in r²SCAN with a U missed measured ones by 0.5 eV on average, and was about as often too wide as too narrow.", "r²SCAN+U can choose the wrong magnetic order, or give one to a crystal that really has none."], "caution": "Some of these results are doubtful; see the notes after them.", "structure": {"cell": {"a": 5.868, "c": 14.514}, "sites": [["Ba", "2b", 0, 0, 0.25], ["Ba", "4f", "1/3", "2/3", 0.0877], ["Co", "2a", 0, 0, 0], ["Sb", "4f", "1/3", "2/3", 0.6518], ["O", "6h", 0.5186, 0.0372, 0.25], ["O", "12k", 0.1696, 0.3392, 0.5844]], "relaxed_in": "r²SCAN+U (U = 2.3 eV on Co)", "starting_structure": "a measured one from the Crystallography Open Database"}, "values": {"conductivity_W_per_m_K": 1.2, "conductivity_by_axis_W_per_m_K": {"a": 1.2, "b": 1.2, "c": 1.2}, "isotopically_pure_conductivity_W_per_m_K": 1.2, "conductivity_in_100_nm_grains_W_per_m_K": 1.2, "frequency_below_which_heat_is_carried_in_100_nm_grains_cm-1": {"50%": 81, "90%": 421}, "percent_of_heat_by_the_lowest_three_branches_in_100_nm_grains": 30, "lattice_thermal_diffusivity_mm2_per_s": 0.44, "isochoric_heat_capacity_MJ_per_m3_K": 2.71, "heat_carriers": {"median_free_path_nm": 2.0, "median_speed_km_per_s": 2.3, "median_lifetime_ps": 1.1, "percent_of_heat_capacity_that_carries_half_the_heat": 2.4}, "frequency_below_which_heat_is_carried_cm-1": {"50%": 80, "90%": 402}, "percent_of_heat_by_frequency_cm-1": {"0 to 100": 61, "100 to 200": 17, "200 to 300": 6, "300 to 400": 7, "400 to 500": 5, "500 to 600": 3, "over 600": 2}, "percent_of_heat_by_branch": {"1": 13, "2": 17, "3": 2, "4": 7, "5": 1, "6": 1, "7 to 90": 59}, "modes_that_carry_the_most_heat": [{"branch": 7, "at": "q = (1/7, 0, 1/3)", "equivalent_wavevectors": 12, "frequency_cm-1": 59, "speed_km_per_s": 4.5, "lifetime_ps": 1.6, "percent_of_heat": 6.0}, {"branch": 2, "at": "q = (1/7, 0, 1/3)", "equivalent_wavevectors": 12, "frequency_cm-1": 39, "speed_km_per_s": 3.0, "lifetime_ps": 3.2, "percent_of_heat": 5.2}, {"branch": 2, "at": "q = (1/7, 0, 0)", "equivalent_wavevectors": 6, "frequency_cm-1": 27, "speed_km_per_s": 2.7, "lifetime_ps": 5.0, "percent_of_heat": 4.2}, {"branch": 4, "at": "q = (1/7, 0, 0)", "equivalent_wavevectors": 6, "frequency_cm-1": 50, "speed_km_per_s": 5.1, "lifetime_ps": 1.1, "percent_of_heat": 3.2}, {"branch": 11, "at": "q = (1/7, 1/7, 1/3)", "equivalent_wavevectors": 12, "frequency_cm-1": 85, "speed_km_per_s": 3.4, "lifetime_ps": 1.5, "percent_of_heat": 2.6}, {"branch": 1, "at": "q = (1/7, 0, 1/3)", "equivalent_wavevectors": 12, "frequency_cm-1": 32, "speed_km_per_s": 2.6, "lifetime_ps": 1.9, "percent_of_heat": 2.3}, {"branch": 1, "at": "q = (1/7, 0, 0)", "equivalent_wavevectors": 6, "frequency_cm-1": 21, "speed_km_per_s": 2.3, "lifetime_ps": 3.9, "percent_of_heat": 2.3}, {"branch": 4, "at": "q = (1/7, 0, 1/3)", "equivalent_wavevectors": 12, "frequency_cm-1": 53, "speed_km_per_s": 2.7, "lifetime_ps": 2.5, "percent_of_heat": 2.3}], "heat_capacity_weighted_anharmonic_linewidth_percent_of_frequency": 7.9, "that_linewidth_without_four_phonon_scattering_percent": 4.9, "cubic_forces_at_classical_thermal_displacements_percent_of_harmonic": 22, "four_phonon_percent_of_heat_carrying_phonons_scattering": 32, "tunnelling_percent_of_conductivity": 44}, "ground_state": {"method": "r²SCAN+U", "program": "dft", "energy_above_hull_meV_per_atom": 0, "magnetic_order": "antiferromagnetic"}, "notes_on_the_results": {"notes": ["The forces are those of the antiferromagnetic state that was calculated, at 0 K. Its spins or orbitals then have less symmetry than the crystal, so the fit averages the force constants over their domains, and misses the harmonic forces by 0.6%. Heat that the spins carry is left out, and so is their scattering of phonons. That scattering would lower the lattice's part, above all where the spins are disordered. In our test at 300 K, MnF₂, MnO and MnTe, and NiO and Fe₂O₃ with a U, came out at 0.7 to 1.4 times their measured conductivities, but Cr₂O₃ at 3.4 times.", "The conductivity would be 43% higher without four-phonon scattering, and 1% lower in the relaxation-time approximation.", "Our own correction for the longest sound waves, which phono3py's mesh samples poorly, gives 6% of the conductivity.", "The grains' walls are taken to scatter every phonon. The conductivity in grains includes 0.53 W/(m K) of tunnelling, which was calculated again with the walls' scattering added to the modes' widths.", "Tunnelling isn't calculated again for the mean values without four-phonon scattering and with one isotope of each element, but is held at 0.53 W/(m K).", "By the fitted force constants, the lowest optical mode at Γ is 38 cm⁻¹, with 62% of its kinetic energy on O (58% on O2), 21% on Sb and 17% on Ba (17% on Ba2); and the lowest mode of the waves that double the cell, at A, is 28 cm⁻¹, moving the atoms mostly perpendicular to c, with 48% of its kinetic energy on Ba (34% on Ba2 and 14% on Ba1), 26% on Sb and 18% on O (13% on O2). Under 40 cm⁻¹ the fit can be off by tens of cm⁻¹, and can hide a weak instability. A mode can be low because its atoms are heavy, so these shares needn't show which atom is held most loosely.", "At 600 K its phonons are strongly damped. Heat then also shifts their frequencies, which is left out, and can change the value by a third or more.", "A separate calculation of its harmonic spectrum, by frozen waves, found no imaginary mode at its own wavevectors."]}, "run_times": {"this_property": ["Drawing of randomly displaced supercells: 3 s on 4 vCPUs (AMD EPYC).", "r²SCAN+U single point, 26 runs (spin-polarised): from 62 s (180 atoms, 1 k-point) to 6.1 min (300 atoms, 2 k-points) on 16 vCPUs (AMD EPYC), summing to 86 min.", "PBEsol+U single point, 3 runs (60 atoms, spin-polarised): from 17 s (12 k-points) to 35 s (48 k-points) on 16 vCPUs (AMD EPYC), summing to 71 s.", "PBEsol+U search for the lowest filling of the orbitals (60 atoms, 4 k-points, spin-polarised, light settings): 2.7 min on 16 vCPUs (AMD EPYC).", "PBEsol+U relaxation (60 atoms, 12 k-points, spin-polarised, 6 steps): 45 s on 16 vCPUs (AMD EPYC).", "PBEsol+U single point with band energies, 2 runs (60 atoms, 48 k-points, spin-polarised): 50 s (bands at 14 k-points) and 98 s (bands at 40 k-points) on 16 vCPUs (AMD EPYC).", "PBEsol+U DFPT permittivity and Born charges with their ground state (60 atoms, 24 k-points, further k-points of its own for the field's response, spin-polarised): 6.3 min on 16 vCPUs (AMD EPYC).", "phono3py and FourPhonon, phonon Boltzmann transport with three-phonon scattering and randomly sampled four-phonon processes, after a fit of force constants to given forces (30 atoms, 147 three-phonon q-points): 3.0 min on 16 vCPUs (AMD EPYC).", "Together these used 27 vCPU-hours."]}}